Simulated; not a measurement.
{"title": "F₂ breaking the Si–Ge back bond of (*Ge)₂(*SiH)SiH, on Si(100)-(2×1), with one H on each dimer atom", "sort": "cleavage of a back bond", "process": "chemical etching, by neutral molecules or atoms in a vacuum, with no ions, light or solvent", "equation": "(*Ge)₂(*SiH)SiH + F₂(g) → (*Ge)(*SiH)SiHF + *GeF", "notation": "A star marks an atom that is bound to the rest of the solid, a dot a dangling bond, and (g) one molecule or atom in the gas.", "surface": "Si(100)-(2×1), with one H on each dimer atom. Ge took the place of two of the Si atoms that bind the reacting atom to the solid.", "molecules": ["F₂, fluorine"], "series": [{"series": "A molecule breaks one of a surface atom's bonds (the proton's relay: none; the surface: Si(100)-(2×1), with one H on each dimer atom; the site: 1; the bond: to *Ge (a back bond); the atom's end groups: H; the atom's bonds to the solid: 3; the atom's replaced neighbours: 2 Ge)", "what_changes": "the etchant", "here": "F₂"}, {"series": "A molecule breaks one of a surface atom's bonds (the etchant: F₂; the proton's relay: none; the surface: Si(100)-(2×1), with one H on each dimer atom; the site: 1; the atom's end groups: H; the atom's bonds to the solid: 3; the atom's replaced neighbours: 2 Ge; the kind of bond: one to the solid)", "what_changes": "the bond", "here": "to *Ge (a back bond)"}, {"series": "A molecule breaks one of a surface atom's bonds (the etchant: F₂; the proton's relay: none; the surface: Si(100)-(2×1), with one H on each dimer atom; the site: 1; the atom's end groups: H; the atom's bonds to the solid: 3; the kind of bond: one to the solid)", "what_changes": "the atom's replaced neighbours, and where an atom has unlike bonds the one that breaks", "here": "2 Ge, bond to *Ge (a back bond)"}], "method": {"slab": "The slab was cut from the bulk crystal, with 7 atomic layers and an H-capped back. The lowest 2 layers and their H are held. For this record DFT relaxed all but the 32 held atoms of the slab's 80 (Ge₂Si₅₄H₂₄), in a periodic cell of 10.87 by 10.87 Å at 90° (1.18 nm²) that is 22.5 Å high.", "dft": "Plane-wave PAW DFT, with a cutoff of 570 eV (around which the plane waves fade out), a 2×2 mesh of k-points shifted from Γ by 0.5 and 0.5 of a step, Gaussian smearing of 0.01 eV and a dipole correction. Each gas is one molecule in a box, at the same cutoff. Structures were converged on r²SCAN+rVV10's own forces, to 0.03 eV/Å unless a doubt says otherwise, by our optimiser, in which a learned potential only chooses the next point. Each energy is then a single point with a search for lower electronic states, magnetic ones included. The values in HSE06-D3(BJ), rev-vdW-DF2, RPBE and ωB97M-V are such single points on r²SCAN+rVV10's structures, and not those methods' own minima or saddles. RPBE has no dispersion term, so can put a state that dispersion binds, as it does a large adsorbed molecule, far too high.", "search": "Paths were searched with the potential PET-MAD (PET-MAD-S 1.6, learned from r²SCAN without spin), with D3(BJ) added. From 2 choices of reacting atoms it relaxed 80 poses with the bonds half made, tried to climb from 16 of them to saddles, and drove the bonds from 26 other starts, and found 0 paths. A path, or another reaction altogether, may exist. Beside those counts, a second search from 40 new starts, with another learned potential, offered DFT no further path. Paths that begin after some other reaction were refused. That was so for 20 of the first search's tries, so another reaction may come first. Products with no other broken bond were also sought from every side of the bond. A further try sought open lines along which to lead the etchant to the bond, but none looked promising in PET-MAD, so DFT followed none.", "zero_point_terms": "They are harmonic, from the vibrations of 14 atoms at and around the reacting bonds, with all the others held."}, "known_errors": ["Where 17 saddles from the same search were set against experiments, mostly for small molecules on silicon and metals, r²SCAN+rVV10's energy from the gas was off by 0.38 eV on average (70% of their mean size), and too low in 16. Against seven measured activation energies of eliminations from silanes, halodisilanes and germanes in the gas, r²SCAN+rVV10 with zero-point terms was off by 0.18 eV on average (8%), and missed our mark on the changes between like reactions (0.28 eV off, or about 100% of their mean size). On those molecules ωB97M-V (7%) and CCSD(T) (5%) met our marks. The highest step of one atom's removal didn't predict the measured activation energies of eight whole etches of Si and SiO₂, and missed our mark. Three of those, all by halogens or their atoms, had a stage for which no path to a stable product was found, and the other five were off by 0.8 eV on average (about 80%).", "In a random 44 steps with a whole barrier, a harder search from another seed moved that by a mean 0.04 eV (3%), and lowered no highest saddle by over 0.05 eV, but in two it found only a barrier 0.3 or 0.5 eV (5 or 48%) higher. Of eight with a partial or stray path, it lowered one by 1.05 eV (75% of those barriers' mean). Of 11 with no barrier, it gave a saddle in one. ", "Energies are electronic ones, extrapolated to no smearing, with no zero-point, thermal or entropy terms and no spin–orbit coupling. They hold for this slab and coverage, and the slab's size wasn't varied for this case."], "doubts": ["In this step both of the molecule's halves form new bonds. A step in which one atom is taken and the rest escapes as a radical wasn't searched, and may be easier.", "This is the flat monohydride, whereas a wafer that was last cleaned in HF is rougher and richer in H."], "reacting_bonds": {"mechanism_searched": "The reacting Si atom gains F, and the Ge atom from which it parts gains F.", "where_the_product's_search_began": "directly", "bonds_to_form": ["Si49–F81", "Ge48–F82"], "bonds_to_break": ["F81–F82", "Si49–Ge48"]}, "outcome": "No path for this step was found, so the barrier is unknown. The search ended thus: “The search with the potential found no path.” The product is the lowest that a separate search with the potential found, relaxed by DFT.", "values": [{"quantity": "barrier", "definition": "No path was found.", "eV": null}, {"quantity": "reaction energy", "definition": "The energy of the surface after the step less that of the reactants apart. It's negative where the step releases energy.", "eV": {"r²SCAN+rVV10": -6.27, "HSE06-D3(BJ)": -6.03, "rev-vdW-DF2": -5.98, "RPBE": -5.43, "ωB97M-V": -6.33}, "agreement": "The slab's 4 methods with dispersion agree on the sign, and span 0.35 eV, or 6% of r²SCAN+rVV10's value. RPBE, without dispersion, has the same sign as r²SCAN+rVV10.", "zero_point_term_to_add_eV": {"r²SCAN+rVV10": 0.06}}], "states": {"about": "All of these are r²SCAN+rVV10's, unless a key names another method. An atom's number is its place in the cell, and a bonded neighbour is any atom within about 1.3 times the sum of the covalent radii, which at a saddle can be a mere contact. Energies count from the surface before the step, with any arriving gas far away. Stiff vibrations are the harmonic ones above 1300 cm⁻¹, of the atoms around the reacting bonds alone. Bader's charges are left out where their basins were doubtful, and on a slab with covalent bonds between like atoms, where their signs can mislead. Löwdin's are on another scale, and are too positive by the electrons that their orbitals miss, as their mean shows. A slab's gap and edges are those of the whole thin slab at its k-points, surface states and underside included, so they aren't the material's own. Those points omit Γ, so they can overstate even the slab's gap, and serve only to compare states. Where a molecule has no bound empty level, its LUMO is a state of its box. The dipole is the whole cell's, and is positive where its positive end is on top.", "in_order": [{"state": "the surface before the step", "is": "a minimum", "lengths_Å": {"Si49–Ge48": 2.39}, "stiff_vibrations_per_cm": [2156, 2159, 2165], "bonded_neighbours_Å": {"Ge48": "Si49 2.39, Si56 2.39, Si36 2.39, Si33 2.41", "Si49": "H73 1.49, Ge48 2.39, Ge41 2.39, Si52 2.40"}, "loewdin_charges_e": {"Ge48": -0.1, "Si49": 0.21, "mean of all atoms": 0.04}, "gap_eV": {"r²SCAN+rVV10": 1.68, "HSE06-D3(BJ)": 2.11}, "band_edges_from_the_vacuum_eV": {"r²SCAN+rVV10": {"highest_filled": -5.21, "lowest_empty": -3.53}, "HSE06-D3(BJ)": {"highest_filled": -5.45, "lowest_empty": -3.34}}, "dipole_e_Å": 0.04}, {"state": "the arriving gas", "is": "a molecule of F₂", "lengths_Å": {"F81–F82": 1.4}, "bonded_neighbours_Å": {"F81": "F82 1.40", "F82": "F81 1.40"}, "loewdin_charges_e": {"F81": 0.02, "F82": 0.02, "mean of all atoms": 0.02}, "homo_lumo_gap_eV": {"r²SCAN+rVV10": 4.73, "HSE06-D3(BJ)": 7.19}}, {"state": "the surface after the step", "is": "a minimum", "energy_eV": -6.27, "lengths_Å": {"Si49–F81": 1.6, "Ge48–F82": 1.8, "F81–F82": 2.45, "Si49–Ge48": 3.84}, "stiff_vibrations_per_cm": [2094, 2148, 2183], "bonded_neighbours_Å": {"Ge48": "F82 1.80, Si33 2.37, Si56 2.38, Si36 2.39", "Si49": "H73 1.50, F81 1.60, Si52 2.38, Ge41 2.45", "F81": "Si49 1.60", "F82": "Ge48 1.80"}, "loewdin_charges_e": {"Ge48": 0.45, "Si49": 0.88, "F81": -0.47, "F82": -0.48, "mean of all atoms": 0.04}, "gap_eV": {"r²SCAN+rVV10": 1.84, "HSE06-D3(BJ)": 2.28}, "band_edges_from_the_vacuum_eV": {"r²SCAN+rVV10": {"highest_filled": -5.59, "lowest_empty": -3.74}, "HSE06-D3(BJ)": {"highest_filled": -5.85, "lowest_empty": -3.57}}, "dipole_e_Å": -0.18}]}, "structures": {"about": "Positions in Å of the reacting groups and the atoms that hold them, with the vacuum along +z. The minima and saddles are r²SCAN+rVV10's. The slab is periodic in its plane, so two bonded atoms may be printed a cell apart.", "the surface before the step": "Si33 -0.02 5.45 12.47; Si36 2.73 2.71 12.23; Ge41 4.15 6.73 13.76; Ge48 1.42 4.01 13.76; Si49 3.25 4.91 15.00; Si52 4.95 3.21 14.96; Si56 0.49 2.17 14.97; H73 2.88 5.27 16.40", "the surface after the step": "Si33 -0.12 5.47 12.35; Si36 2.77 2.74 12.24; Ge41 4.22 6.71 13.92; Ge48 1.18 3.90 13.58; Si49 4.10 5.10 15.76; Si52 5.12 3.08 15.05; Si56 0.46 2.13 14.99; H73 5.27 5.60 16.57; F81 2.99 5.01 16.90; F82 1.96 5.09 14.68"}, "run_times": ["r²SCAN+rVV10 relaxation, with the learned potential PET-MAD choosing the steps, 5 runs (80 to 82 atoms): 52 to 79 s each on 16 vCPUs (AMD EPYC, AMD EPYC 9755, Intel Xeon).", "r²SCAN+rVV10 single point, with a search for lower electronic states, 7 runs (80 to 82 atoms): 66 to 185 s each on 16 vCPUs (AMD EPYC, Intel Xeon).", "search for the step's paths with the learned potential PET-MAD and D3(BJ), 2 runs (82 atoms): 589 to 3,946 s each on 16 vCPUs (AMD EPYC).", "starts for a second search with the learned potential PET-MAD and D3(BJ), 2 runs (82 atoms): 232 to 266 s each on 8 vCPUs (AMD EPYC).", "searches for saddles and their ends with a learned potential, and not DFT, 2 runs (82 atoms): 72 to 159 s each on one shared H100.", "search for the lowest product with the learned potential PET-MAD and D3(BJ) (82 atoms): 228 s on 16 vCPUs (AMD EPYC).", "r²SCAN+rVV10 relaxation of a molecule in the DFT code, with the learned potential PET-MAD choosing the steps (2 atoms): 16 s on 8 vCPUs (AMD EPYC).", "r²SCAN+rVV10 single point of a molecule in the DFT code, with a search for lower electronic states (2 atoms): 18 s on 8 vCPUs (AMD EPYC).", "rev-vdW-DF2 single point of a molecule in the DFT code, with a search for lower electronic states (2 atoms): 8 s on 8 vCPUs (AMD EPYC).", "RPBE single point of a molecule in the DFT code, with a search for lower electronic states (2 atoms): 5 s on 8 vCPUs (AMD EPYC).", "HSE06-D3(BJ) single point of a molecule in the DFT code, with a search for lower electronic states (2 atoms): 14 s on 8 vCPUs (AMD EPYC).", "ωB97M-V single point of a molecule in the DFT code, with a search for lower electronic states (2 atoms): 33 s on 8 vCPUs (AMD EPYC).", "rev-vdW-DF2 single point, with a search for lower electronic states, 4 runs (80 to 82 atoms): 37 to 104 s each on 16 vCPUs (AMD EPYC, Intel Xeon).", "RPBE single point, with a search for lower electronic states, 4 runs (80 to 82 atoms): 34 to 105 s each on 16 vCPUs (AMD EPYC, Intel Xeon).", "HSE06-D3(BJ) single point, with a search for lower electronic states, 3 runs (80 to 82 atoms): 368 to 416 s each on 16 vCPUs (Intel Xeon).", "ωB97M-V single point, with a search for lower electronic states, 3 runs (80 to 82 atoms): 1,069 to 1,624 s each on 16 vCPUs (AMD EPYC, Intel Xeon).", "r²SCAN+rVV10 force constants by finite differences in the DFT code, 4 runs (80 to 82 atoms): 679 to 1,241 s each on 16 vCPUs (AMD EPYC 9755, Intel Xeon 6975P-C).", "r²SCAN+rVV10 force constants by finite differences in the DFT code (2 atoms): 20 s on 8 vCPUs (AMD EPYC).", "r²SCAN+rVV10 search for saddles and their ends in the DFT code, with the learned potential PET-MAD choosing the steps (82 atoms): 254 s on 16 vCPUs (AMD EPYC).", "HSE06-D3(BJ) single point, with a search for lower electronic states (80 atoms): 13 s on one H200.", "ωB97M-V single point, with a search for lower electronic states (80 atoms): 34 s on one H200.", "search for open lines to the bond with the learned potential PET-MAD and D3(BJ) (82 atoms): 323 s on 16 vCPUs (Intel Xeon).", "search for an intact product with the learned potential PET-MAD and D3(BJ) (82 atoms): 283 s on 16 vCPUs (AMD EPYC)."]}